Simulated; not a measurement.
{"title": "A matched pair for the selective deposition of Ru: Ru(PhEt)(Et-chd), with no inhibitor, on Cu(111) and on SiOCH", "precursor": "Ru(PhEt)(Et-chd) [(1-ethyl-1,4-cyclohexadiene)(ethylbenzene)ruthenium]", "co-reactant": "H₂ [hydrogen]", "series": ["Selective deposition: each precursor, with no inhibitor, on two surfaces. The first is bare Cu(111), and the second is methylated amorphous SiO₂ (a model of SiOCH), with 2.8 Si–CH₃ and 1.4 OH per nm²"], "method": "Plane-wave PAW DFT, on periodic slabs. Learned potentials quenched any glass and proposed the poses and paths, and r²SCAN+rVV10 refined the lowest, so it gives the structures, bond lengths and charges. The other functionals' energies are single points on those structures, with hybrids only where the slab has a gap. A lower pose or path may exist, and only a few sorts of first reaction were searched.", "known_errors": "Such calculations failed our test of whether they predict a measured selectivity. A kinetic rule, which we fixed beforehand, turned their energies into a call of growth on one surface, on the other, or with no selectivity. It was right for 22 of 50 published cases (44%), where always saying “no selectivity” is right for 25. Of the 25 selective cases it got 6 and had 3 backwards, and it called 9 of the other 25 selective. Where all the functionals agreed it was right for 19 of 38. On 24 further cases it got 11, as does that same guess. This tests the slabs, the energies and that rule together, and says nothing of any one energy's accuracy. The simpler comparisons of rates that are given here weren't tested themselves, and neither they nor the methods' agreement should be read as a forecast of whether or where a film grows. Each surface is one small, ideal patch, which is taken to stay as it is. A rate is that of the most reactive site that was found, however scarce, so a face with few such sites can seem as reactive as one with many. Steps, grain boundaries, dirt, later reactions, the precursor's decomposition in the gas and the growth of nuclei are left out, so a ratio of first steps' rates isn't a film's selectivity. This method's transition states missed our check against measurements: r²SCAN+rVV10 put 18 of 19, mostly of small molecules on silicon and metals, lower against the gas than experiments do, and was off by 0.38 eV on average (76% of their mean size, or 3.7 decades in a rate at 250 °C), and rev-vdW-DF2 by 0.30 eV (59%). A second check judged r²SCAN+rVV10's mean errors by pass marks that we fixed beforehand. Its measurements are mostly of small molecules, and its desorptions mostly of weakly bound ones, near 200 K. The 55 free-energy barriers to desorption from metals were 22% off, mostly too high, which passes, but is no better than guessing one value for all (rev-vdW-DF2 was 30% off, mostly too low, and misses). Without Au and Ag r²SCAN+rVV10's error is 32%, which would miss. The 31 on bare oxides and graphite were 18% off, which passes (rev-vdW-DF2 was 29% off, and misses). The 20 prefactors of desorption were 1.5 decades off, mostly too high, which only just passes, but is no better than guessing one value for all. The 16 free-energy barriers to a first reaction on metals were 26% off, mostly too low, which misses (rev-vdW-DF2 was 26% off, mostly too low, and misses). The 14 free-energy barriers to a layer's decomposition on metals were 51% off, mostly too high, which misses, and is no better than guessing one value for all (rev-vdW-DF2 was 50% off, and misses). The worst was four times too high, in a perfect layer that left its fragments no free site, and 3 more layers gave no value. The 10 chances that a precursor reacts at a collision were 4.2 decades off, too high in 8, which misses, and is no better than guessing one value for all (rev-vdW-DF2 was 4.0 decades off, too high in 8, and misses). About half of those references are our estimates from the dose that saturates a face, whereas the calculation is for its best site. The 12 chances that H₂ or CH₄ reacts at a collision with a metal were 1.6 decades off, too high in 12, which passes (rev-vdW-DF2 was 1.0 decades off, too high in 10, and passes). The 43 full layers' densities were 27% off, which misses. On metals the outcome was right for 42 of 43 molecules that react on heating, and 18 of 27 that leave whole, which misses. Another 5 of its slowest cases hadn't ended. No rate was checked for a precursor of Mo, Ru or Hf, on a native oxide, or for any precursor on a layer. The SiOCH slab may not be in its lowest form. ", "definitions": "Energies are electronic ones, in eV, with no zero-point term. A binding energy, a top and a reaction energy count from the surface and the molecule apart, and are negative where they lie lower. A reaction's top is its highest saddle, or what stands in for one, and its products may lie higher still. Its barrier is that top above the whole molecule's bound state, as it's given. No barrier was searched between that state and the gas or a path's start, so the desorption barrier is taken as the binding's size. A reaction's values are those of the site where its path was followed, and its product may lie lower at another. A table of the fastest reaction's rates takes each method's own fastest at each temperature. A star marks what is bound to the surface, and ·H a molecule or ligand that has taken up a hydrogen.", "rates": {"about": "Rates are by transition-state theory, from each named method's energies on r²SCAN+rVV10's structures, with a value for each temperature. The spread is the range of the methods' logarithms. rev-vdW-DF2 and optB88-vdW are close kin, so their agreement shows little. Gases are ideal, with their translation, rigid rotation, symmetry number and spin. Calculated vibrations are r²SCAN+rVV10's harmonic ones, of the whole molecule and of the surface's light atoms that it engages. A small imaginary one counts as real, and any under 50 cm⁻¹ is raised to that. Estimated vibrations come from a rule of ours, which turns a gas's rigid motions into soft vibrations and is fitted to calculated ones, so their prefactors are only typical ones. On 919 calculated states, most of them outside that fit, it misses the free energy's thermal part by 12% on average (about 13-fold in a rate at 280 °C), and by far more with bulky ligands, so it's shifted to match a like calculated state where there is one. Where H₂ meets a precursor's fragment, the estimate for a top or an added product is instead the median of the like calculated ones, which misses those by 7% on average. Every site is taken to cover 0.2 nm², to match the calculated one, to ignore its neighbours and to trap each molecule that strikes it while it's empty. Desorption follows from that by detailed balance. “At once” marks a constant over kT/h, about 10¹³ s⁻¹, where this theory fails and no spread is given. A reaction's rate is how fast an unreacted site is converted for good, if that were its only reaction. A product can fall back until its by-product leaves, or until a further step uses it up, which is assumed to take a second. Only the time that a site spends unreacted is counted, so a rate can exceed that step's. An H atom that splits off an arriving molecule on a metal is assumed not to return. The rate includes the wait for a molecule, so it can't exceed the collisions, and methods that all reach that limit may still differ on the barrier. Tunnelling, other conformers and a weakly bound molecule's free gliding are left out, so the spread isn't the whole error. These are single steps on an ideal face, and not rates of growth.", "celsius": [150, 250, 350], "pressures_Pa": {"precursor": 10, "co-reactant": 100}}, "surfaces": {"Cu(111)": {"is": "bare Cu(111)", "work_function_eV": {"r²SCAN+rVV10": 4.94}}, "SiOCH": {"is": "methylated amorphous SiO₂ (a model of SiOCH), with 2.8 Si–CH₃ and 1.4 OH per nm²", "note": "This is one patch of 1.5 nm² of one glass, whose sites differ from each other and from other patches'. It has strained small rings, and hollows about 5 Å deep. Its methyls are all on top, where a real low-k film also has them inside, and often pores.", "slab's_band_edges_from_the_vacuum_eV": {"r²SCAN+rVV10": {"highest_filled": -7.73, "lowest_empty": -1.43}, "HSE06-D3(BJ)": {"highest_filled": -8.57, "lowest_empty": -1.24}}}}, "precursor_on_the_clean_surfaces": {"Cu(111)": {"cell": "1.48 nm², 108 atoms before the gas, 3×3 k-points and 510 eV", "whole_molecule": {"held_by": "no bond or hydrogen bond, going by distances", "shortest_distances_Å": {"its H to the face's Cu": 1.99}, "bader_charge_of_the_bound_molecule_e": 0.04, "binding_energy_eV": {"r²SCAN+rVV10": -1.29, "rev-vdW-DF2": -0.93, "optB88-vdW": -1.11, "spread": "0.36 eV (28%)"}, "vibrations": "calculated", "desorption": {"log10_prefactor_per_second_at_250_C": 17.7, "log10_rate_constant_per_second": {"r²SCAN+rVV10": [2.9, 5.8, 7.7], "rev-vdW-DF2": [7.2, 9.3, 10.6], "optB88-vdW": [5.1, 7.5, 9.1], "spread": [4.3, 3.5, 2.9]}}}, "fastest_reaction_by_r²SCAN+rVV10_at_250_C": {"equation": "Ru(PhEt)(Et-chd) → Ru(PhEt)* + Et-chd*", "doubts": ["Some of these results are doubtful; see the notes after them."], "sort": "scission of its Ru–Et-chd bond", "lengths_at_its_top_Å": {"Ru–C, parting": 2.18}, "bader_charge_of_the_gas's_atoms_at_its_end_e": 0.18, "barrier_eV": {"r²SCAN+rVV10": 1.01, "rev-vdW-DF2": 1.14, "optB88-vdW": 0.93, "spread": "0.21 eV (21%)"}, "reaction_energy_eV": {"r²SCAN+rVV10": -1.99, "rev-vdW-DF2": -1.41, "optB88-vdW": -1.74, "spread": "0.58 eV (29%)"}, "vibrations": "calculated", "log10_prefactor_per_second_at_250_C": 14.5, "notes_on_the_results": {"doubts": ["One of its bonds parts where no saddle was located, so its saddle is that of another stage.", "Its saddle is very loose, or another motion's."]}}, "other_reactions": [{"equation": "Ru(PhEt)(Et-chd) → Ru(Et-chd)* + PhEt*", "doubts": ["Some of these results are doubtful; see the notes after them."], "r²SCAN+rVV10": {"reaction_energy_eV": -1.65}, "notes_on_the_results": {"doubts": ["Its saddle is very loose, or another motion's."]}}, {"equation": "Ru(PhEt)(Et-chd) → C₁₆H₂₁Ru* + H*, by C–H scission", "doubts": ["Some of these results are doubtful; see the notes after them."], "r²SCAN+rVV10": {"reaction_energy_eV": -0.73}, "notes_on_the_results": {"doubts": ["Another proposed path, which might be lower, came to nothing in DFT."]}}, {"equation": "Ru(PhEt)(Et-chd) → RuC₈H₁₂* + C₈H₁₀*", "doubts": ["Its top is the highest structure on the lowest way through all that DFT's search calculated, and may be no true saddle.", "Some of these results are doubtful; see the notes after them."], "r²SCAN+rVV10": {"reaction_energy_eV": -1.7}, "notes_on_the_results": {"doubts": ["Its reaction energy is that of a lower form of the product, to which no way was calculated."]}}]}}, "co_reactant_on_the_clean_surface": {"Cu(111)": {"cell": "0.88 nm², 64 atoms before the gas, 4×4 k-points and 510 eV", "whole_molecule": {"held_by": "no bond or hydrogen bond, going by distances", "shortest_distances_Å": {"its H to the face's Cu": 2.99}, "bader_charge_of_the_bound_molecule_e": -0.01, "binding_energy_eV": {"r²SCAN+rVV10": -0.04, "rev-vdW-DF2": -0.04, "optB88-vdW": -0.06, "spread": "0.02 eV"}, "vibrations": "calculated", "desorption": {"log10_prefactor_per_second_at_250_C": 11.4, "log10_rate_constant_per_second": {"r²SCAN+rVV10": [11.9, 11.8, 11.7], "rev-vdW-DF2": [12.0, 11.9, 11.8], "optB88-vdW": [11.8, 11.7, 11.6], "spread": [0.2, 0.2, 0.2]}}}, "fastest_reaction_by_r²SCAN+rVV10_at_250_C": {"equation": "H₂ → H* + H*", "doubts": ["Some of these results are doubtful; see the notes after them."], "sort": "scission of its H–H bond", "lengths_at_its_top_Å": {"H–H, parting": 0.91}, "bader_charge_of_the_gas's_atoms_at_its_end_e": -0.6, "barrier_eV": {"r²SCAN+rVV10": 0.37, "rev-vdW-DF2": 0.57, "optB88-vdW": 0.68, "spread": "0.31 eV (84%)"}, "top_eV": {"r²SCAN+rVV10": 0.33, "rev-vdW-DF2": 0.53, "optB88-vdW": 0.62, "spread": "0.29 eV (88%)"}, "reaction_energy_eV": {"r²SCAN+rVV10": -0.73, "rev-vdW-DF2": -0.38, "optB88-vdW": -0.28, "spread": "0.45 eV (62%)"}, "vibrations": "calculated", "log10_prefactor_per_second_at_250_C": 9.6, "notes_on_the_results": {"doubts": ["By r²SCAN+rVV10 at 250 °C its H could return within a second, so its rate holds only if that H is carried off.", "Its reaction energy is that of a lower form of the product, to which no way was calculated."]}}, "log10_rate_of_the_fastest_reaction_per_site_per_second": {"r²SCAN+rVV10": [0.7, 1.4, 1.8], "rev-vdW-DF2": [-1.7, -0.6, 0.2], "optB88-vdW": [-2.8, -1.5, -0.6], "spread": [3.5, 2.9, 2.4]}}}, "co_reactant_on_what_the_precursor_leaves_at_250_C": {"SiOCH": {"the_fragment": "It's the product of O–H* + Ru(PhEt)(Et-chd) → O–Ru(PhEt)(Et-chd·H)*. The fragment is taken as given. By r²SCAN+rVV10 at 250 °C and 10 Pa it forms at 10^-8.0 s⁻¹ for each site, and falls back at 10^2.9 s⁻¹. ·H₂ marks a ligand that has taken up two hydrogens. An atom that is called the face's may be the fragment's.", "cell": "1.45 nm², 148 atoms before the gas, 1×1 k-points and 540 eV", "whole_molecule": {"held_by": "no bond or hydrogen bond, going by distances", "shortest_distances_Å": {"its H to the face's H": 2.46}, "bader_charge_of_the_bound_molecule_e": 0.0, "binding_energy_eV": {"r²SCAN+rVV10": -0.05, "rev-vdW-DF2": -0.06, "optB88-vdW": -0.09, "HSE06-D3(BJ)": -0.07, "ωB97M-V": -0.06, "spread": "0.04 eV"}, "vibrations": "calculated", "desorption": {"log10_prefactor_per_second_at_250_C": 11.7, "log10_rate_constant_per_second": {"r²SCAN+rVV10": [12.1, 12.1, 12.0], "rev-vdW-DF2": [12.0, 12.0, 11.9], "optB88-vdW": [11.7, 11.7, 11.7], "HSE06-D3(BJ)": [11.9, 11.9, 11.8], "ωB97M-V": [12.0, 11.9, 11.9], "spread": [0.4, 0.4, 0.3]}}}, "fastest_reaction_by_r²SCAN+rVV10_at_250_C": {"equation": "Ru(PhEt)(Et-chd·H)* + H₂ → Ru(Et-chd·H)(H₂)* + PhEt, with further changes of bonds", "doubts": ["Where a top has no imaginary vibration, its softest one is taken as the reaction's.", "Some of these results are doubtful; see the notes after them."], "sort": "displacement of the fragment's PhEt", "lengths_at_its_top_Å": {"Ru–C, parting": 3.63, "Ru–H, forming": 1.72}, "barrier_eV": {"r²SCAN+rVV10": 1.2, "rev-vdW-DF2": 1.32, "optB88-vdW": 1.21, "HSE06-D3(BJ)": 1.16, "ωB97M-V": 1.31, "spread": "0.16 eV (13%)"}, "top_eV": {"r²SCAN+rVV10": 1.15, "rev-vdW-DF2": 1.25, "optB88-vdW": 1.13, "HSE06-D3(BJ)": 1.09, "ωB97M-V": 1.25, "spread": "0.16 eV (14%)"}, "reaction_energy_with_the_by_product_in_the_gas_eV": {"r²SCAN+rVV10": 0.38, "rev-vdW-DF2": 0.43, "optB88-vdW": 0.53, "HSE06-D3(BJ)": 0.33, "ωB97M-V": 0.52, "spread": "0.20 eV (53%)"}, "desorption_barrier_of_the_by_product_eV": {"r²SCAN+rVV10": 0.53, "rev-vdW-DF2": 0.49, "optB88-vdW": 0.7, "HSE06-D3(BJ)": 0.61, "ωB97M-V": 0.59, "spread": "0.21 eV (40%)"}, "vibrations": "calculated", "log10_prefactor_per_second_at_250_C": 10.5, "notes_on_the_results": {"doubts": ["Its top has no imaginary vibration among the atoms that were moved, so it's very flat, or needs more of the face to move.", "Its saddle is very loose, or another motion's.", "Bonds other than its own changed too, and the energies include that.", "A path with a saddle 0.45 eV lower was passed over, for its poorer product or its other stages."]}}, "log10_rate_of_the_fastest_reaction_per_site_per_second": {"r²SCAN+rVV10": [-10.0, -7.2, -5.3], "rev-vdW-DF2": [-9.8, -7.2, -5.4], "optB88-vdW": [-9.6, -6.9, -5.1], "HSE06-D3(BJ)": [-9.3, -6.6, -4.8], "ωB97M-V": [-9.8, -7.2, -5.4], "spread": [0.7, 0.6, 0.6]}, "other_reactions": [{"equation": "Ru(PhEt)(Et-chd·H)* + H₂ → RuH(PhEt)(Et-chd·H)* + H*, with that H on an atom that held the fragment, and then RuC₁₆H₂₄ leaves to the gas", "doubts": ["Some of these results are doubtful; see the notes after them."], "r²SCAN+rVV10": {"top_eV": 1.11, "reaction_energy_with_the_by_product_in_the_gas_eV": 0.33}, "notes_on_the_results": {"doubts": ["Its by-product was taken away and the rest relaxed. A short scan of any bond that held it met nothing harder than the reaction itself, but no saddle was searched for, so the rate is an upper limit.", "A path with a saddle 0.11 eV lower was passed over, for its poorer product or its other stages."]}}, {"equation": "Ru(PhEt)(Et-chd·H)* + H₂ → RuH(PhEt)* + Et-chd·H₂", "doubts": ["Some of these results are doubtful; see the notes after them."], "r²SCAN+rVV10": {"top_eV": 1.22, "reaction_energy_with_the_by_product_in_the_gas_eV": 0.29, "the_same_with_the_product_settled_to_a_lower_form_which_the_rates_do_not_use_eV": 0.19}, "notes_on_the_results": {"doubts": ["A stretch of its way has no located saddle, and a higher one may lie there.", "Its top has no imaginary vibration among the atoms that were moved, so it's very flat, or needs more of the face to move."]}}]}}, "comparison": {"about": "These are calculated steps on ideal slabs, and no forecast of whether or where a film grows, even where the methods agree. A rule that we built on such steps called 22 of 50 published cases of selective deposition rightly (44%), where always saying “no selectivity” gets 25. What follows comes from the same states as the rates above. The precursor's uptake is how often an empty site gains it for at least a second. Where the bound molecule stays that long, every collision is assumed to count, less any that a calculated saddle before that state turns back. Otherwise it's the collisions times the chance of its likeliest reaction that leaves its central atom there. It has a range where a product can fall back or carry that atom off, or where the whole molecule, if it ignored its neighbours, would fill most sites but leaves within a second, as the further step that uses that state up takes a second or no time. Where r²SCAN+rVV10 has a by-product leave within that second, its calculated exit is the further step, and gives no range.", "log10_of_the_precursor's_uptake_on_Cu(111)_over_that_on_SiOCH": {"r²SCAN+rVV10": ["11.5 to 13.6", "10.0 to 14.1", "8.8 to 14.5"], "rev-vdW-DF2": ["8.1 to 10.7", "6.4 to 11.0", "5.4 to 11.5"], "optB88-vdW": ["7.3 to 9.3", "6.5 to 10.7", "5.1 to 10.8"], "spread": [4.3, 3.6, 3.7]}, "at_250_C": "By r²SCAN+rVV10, on Cu(111) the precursor is taken up by reacting (Ru(PhEt)(Et-chd) → Ru(PhEt)* + Et-chd*), at about 10^3 s⁻¹. On Cu(111) part of that reaction's way has no calculated top, so the rate may be too high. On SiOCH the precursor is taken up by reacting (O–H* + Ru(PhEt)(Et-chd) → O–Ru(PhEt)(Et-chd·H)* (one of its paths)), at under 10^-10 s⁻¹, or at about 10^-7 s⁻¹ if the product of another path (O–H* + Ru(PhEt)(Et-chd) → O–Ru(Et-chd)(PhEt·H)*), which can fall back, is used up at once. On SiOCH that reaction may have an easier way than the one that is given, so the rate may be too low. On SiOCH the uptake leaves out one more reaction, which has no sound top, and is probably slower. Its calculated uptake is at least tenfold faster on Cu(111) by all 3 methods."}, "run_times": {"about": "Measured hours of all the calculations that this pair draws on, most of which other records share. A card is a GPU.", "programs": ["dft", "dft", "PET-MAD-S 1.6.0", "dft-python", "simple-dftd3 1.7"], "r²SCAN+rVV10": {"core_hours": 3243.84, "card_hours": 0.97}, "rev-vdW-DF2": {"core_hours": 185.18}, "optB88-vdW": {"core_hours": 292.81}, "HSE06-D3(BJ)": {"core_hours": 37.23, "card_hours": 0.07}, "ωB97M-V": {"core_hours": 209.3, "card_hours": 0.17}, "searches, and other runs": {"core_hours": 737.69, "card_hours": 0.22}}}